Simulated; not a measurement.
{"formula": "Ca2Bi2O2Se3", "space_group": "C2/m", "property": "dielectric response", "method": {"name": "r²SCAN perturbation theory, at 0 K", "program": "dft", "known_error": "In our tests of r²SCAN on salts of Pb or Bi, without spin–orbit coupling, the static permittivity was typically 17% from the measured one and up to 68% (12 crystals), and no electronic permittivity under 10 was compared with a measurement."}, "notes": ["The indices and the reflectance, at normal incidence, hold well below the gap and above the vibrations, and the polarisability is by Clausius and Mossotti's relation. A single permittivity is a mean over directions, and the single index and the reflectance follow from the mean electronic permittivity. The principal indices are listed lowest first, and the birefringence is their spread.", "Tensors have x along a and y in the plane of a and b, and a Born tensor is that of the atom at its site's listed position, with a row for each direction of the field. An element's sites are numbered in the structure's order.", "The listed frequencies are harmonic, at Γ and transverse, with each degenerate set given once. Stability away from Γ wasn't calculated.", "The remaining notes are on the crystal's structure and ground state.", "Without spin–orbit coupling, the gap in r²SCAN of a compound of Pb, Bi or Po can be far wider than the real one, as it is in PbTe and Bi₂Te₃.", "With spin–orbit coupling a gap in r²SCAN is usually too narrow, so it needn't be nearer the real one than the gap without."], "caution": "Some of these results are doubtful; see the notes after them.", "structure": {"cell": {"a": 13.262, "b": 4.004, "c": 9.269, "beta": 122.46}, "sites": [["Ca", "4i", 0.1184, 0, 0.4036], ["Bi", "4i", 0.3062, 0, 0.8638], ["O", "4i", 0.3125, 0, 0.641], ["Se", "2a", 0, 0, 0], ["Se", "4i", 0.3776, 0, 0.2923]], "relaxed_in": "r²SCAN", "starting_structure": "a calculated one, made by putting other elements into a structure from the Materials Project or the Crystallography Open Database and relaxing it with the learned potential PET-OMat"}, "values": {"static_permittivity": 45.9, "electronic_permittivity": 9.4, "ionic_permittivity": 36.5, "refractive_index": 3.07, "principal_refractive_indices": [2.316, 3.306, 3.449], "birefringence": 1.133, "reflectance_below_the_gap": 0.258, "electronic_polarisability_Å3_per_formula_unit": 36.5, "static_permittivity_tensor": [[26.3, 0, 14.4], [0, 79.4, 0], [14.4, 0, 32.0]], "electronic_permittivity_tensor": [[8.63, 0, 2.74], [0, 11.9, 0], [2.74, 0, 7.66]], "born_charges_e": [{"site": "Ca", "mean": 2.98, "tensor": [[2.61, 0, 0.65], [0, 2.85, 0], [0.12, 0, 3.47]]}, {"site": "Bi", "mean": 4.73, "tensor": [[4.33, 0, 0.64], [0, 6.58, 0], [0.9, 0, 3.27]]}, {"site": "O", "mean": -2.62, "tensor": [[-2.32, 0, 0.44], [0, -2.27, 0], [0.75, 0, -3.26]]}, {"site": "Se1", "mean": -3.53, "tensor": [[-3.67, 0, -1.23], [0, -4.69, 0], [-1.93, 0, -2.24]]}, {"site": "Se2", "mean": -3.32, "tensor": [[-2.78, 0, -1.11], [0, -4.81, 0], [-0.8, 0, -2.36]]}], "infrared_active_frequencies_cm-1": [55, 71, 89, 94, 118, 127, 146, 163, 202, 328, 351, 485], "permittivity_that_each_adds": [5.73, 21.7, 1.6, 0.02, 3.47, 1.64, 0.09, 0.14, 0.31, 0.67, 0.55, 0.56], "other_optical_frequencies_cm-1": [57, 70, 78, 92, 102, 150, 156, 185, 228, 326, 355, 541], "highest_polar_longitudinal_frequency_cm-1": 559}, "ground_state": {"method": "r²SCAN", "program": "dft", "energy_above_hull_meV_per_atom": 17, "magnetic_order": "none"}, "notes_on_the_results": {"notes": ["The k-mesh may be coarse for the vibrations. It wasn't refined further, since a small error in their forces would change the static permittivity by under 4%.", "The least direct gap is only 1.41 eV in r²SCAN, whose gaps are usually too narrow, and spin–orbit coupling is left out, so the electronic permittivity and the figures that follow from it may be far off.", "Of the 36.5 that the ions add to the mean permittivity, 21.7 comes from the vibration at 71 cm⁻¹ (kinetic energy 69% Se and 28% Bi), 5.73 from that at 55 cm⁻¹ (78% Se and 15% Ca) and 3.47 from that at 118 cm⁻¹ (60% Se and 36% Ca). The polar vibrations' mean frequency, weighted by what each adds and taken over inverse squares, is 73 cm⁻¹.", "The lowest optical vibration's kinetic energy is 78% Se and 15% Ca, and the highest one's 96% O.", "The structure's symmetry forbids piezoelectricity."]}, "run_times": {"this_property": ["r²SCAN DFPT Γ-point phonons, permittivity and Born charges with their ground state (9 atoms, 120 k-points, further k-points of its own for the field's response): 2.5 min on 16 vCPUs (Intel Xeon)."]}}